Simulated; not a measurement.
{"formula": "Na2PuSbSe4", "space_group": "P2/m", "property": "refractive index and optical absorption", "method": {"name": "r²SCAN+rVV10 by independent particles, moved to HSE06's gap, without excitons, local fields, phonons or spin–orbit coupling", "program": "dft", "known_error": "We have no test on magnets, and in our tests on 54 other crystals with direct gaps over 1.2 eV, it missed the refractive index measured below the gap by 3% on average."}, "notes": ["In a magnet one shift for all transitions is crude, and those within an ion's own shell, which colour many such crystals, are missing. With Pu, spin–orbit coupling could lower the edge by anything from almost nothing to about 1.2 eV, and no value from this spectrum is corrected for that. If p, d or f levels of Pu and Sb form a band edge, spin–orbit coupling mixes them, which can brighten a weak or forbidden transition, though not one that parity forbids, and can shrink the spread between polarisations. r²SCAN+rVV10 misplaces the f levels of Pu, so the transitions from or to them are unreliable.", "Spin–orbit coupling, which is left out, splits a partly filled f shell, and may change the gap and this spectrum markedly.", "The onsets share the error of HSE06's gap. We have no test on such magnets, and in our tests on four magnetic dioxides of actinides HSE06 missed the measured gap by 0.3 eV on average.", "Coordinates of k are in the reciprocal axes of the conventional cell.", "The remaining notes are on the crystal's structure and ground state.", "A partly filled 5f shell has several states in r²SCAN, and a calculation can end in one that is up to 0.1 eV per atom above the lowest, with another gap and another ranking of the magnetic orders.", "r²SCAN puts the filled 5f levels of plutonium too high and the empty ones too low, so the real gap may be much wider than r²SCAN's.", "r²SCAN+rVV10 can choose the wrong magnetic order, or give one to a crystal that really has none."], "caution": "Some of these results are doubtful; see the notes after them.", "structure": {"cell": {"a": 7.262, "b": 4.163, "c": 7.273, "beta": 109.34}, "sites": [["Na", "1a", 0, 0, 0], ["Na", "1e", 0.5, 0.5, 0], ["Pu", "1f", 0, 0.5, 0.5], ["Sb", "1g", 0.5, 0, 0.5], ["Se", "2m", 0.2492, 0, 0.7352], ["Se", "2n", 0.2583, 0.5, 0.2625]], "relaxed_in": "r²SCAN+rVV10", "starting_structure": "a calculated one from the Alexandria database"}, "values": {"refractive_index_at_long_wavelengths": 2.8, "electronic_permittivity": 7.83, "refractive_index_at_589_nm": 3.12, "refractive_index_at_589_nm_by_polarisation": {"nearly perpendicular to the ab plane": 2.86, "along b": 3.32, "at 7° from a": 3.24}, "birefringence_at_long_wavelengths": 0.319, "birefringence_at_589_nm": 0.458, "abbe_number": null, "onset_of_direct_absorption_at_1_per_μm_eV": 1.92, "onset_above_band_gap_eV": 0.58, "onset_of_direct_absorption_at_10_per_μm_eV": 2.96, "direct_absorption_at_589_nm_per_μm": 8.1, "efficiency_of_an_ideal_solar_cell_0.5_μm_thick_by_direct_absorption_percent": 16.8}, "ground_state": {"method": "r²SCAN+rVV10", "program": "dft", "energy_above_hull_meV_per_atom": 14, "magnetic_order": "ferromagnetic", "kind_of_order_is_decided_in_this_method": false}, "notes_on_the_results": {"notes": ["Every transition is moved up by 0.81 eV, which makes the least direct gap 1.69 eV, as in HSE06. The band gap in HSE06 is 1.34 eV, and without a phonon or the flip of a spin nothing is absorbed between the two.", "The transition across r²SCAN+rVV10's least direct gap, at a point near k = (0.2, 0.5, −0.05), is forbidden or nearly so: its Kane energy 2|p|²/m is under 0.01 eV. The first transition at that point whose mean Kane energy is 1 eV or more lies 2.09 eV higher.", "Some polarisation reaches 1 per μm at 1.88 eV, and at 1.98 eV all of them do, a spread of 0.10 eV. The first polarisation lies at 3° from a and the last nearly perpendicular to the ab plane, 83° apart.", "Up to 9 eV, the mean ε₂, smoothed by 0.1 eV, has peaks of 1.7 at 2.1 eV, 13 at 3.9 eV, 13 at 4.5 eV and 5.8 at 8.5 eV.", "Light of 589 nm lies above the direct gap, so the index there is the real part of a complex one, which we haven't tested and which can change fast with the wavelength. The mean index rises by 0.0845 from 656 to 486 nm, for an Abbe number of 25.0, which doesn't count, since the crystal absorbs at or near those wavelengths.", "Sunlight (AM1.5G) offers 35.0 mA/cm² above the band gap of 1.34 eV, of which a film 500 nm thick on a mirror, with no reflection at its front, absorbs 17.8 by direct transitions. With only the radiative loss of a perfect absorber with that gap, a film's efficiency would be 16.8%.", "The remaining notes are on the crystal's structure and ground state.", "The ground state's moments on plutonium are the spins alone, without the orbital moments that spin–orbit coupling brings. The real moments on plutonium, and their order, may be quite different, or they may vanish.", "The magnetic order is undecided, since the lowest states are too close to rank with confidence.", "The gap depends on the order: in r²SCAN+rVV10 and on the same k-points, another state, with opposed spins and no net moment, has a gap that is 0.09 eV wider."]}, "run_times": {"this_property": ["HSE06 single point with band energies, 2 runs (8 atoms, 45 k-points, bands at 12 k-points, spin-polarised): 5.2 to 5.5 min each on 16 vCPUs (Intel Xeon).", "PBEsol+U single point, 2 runs (8 atoms, 12 k-points, spin-polarised): 9 to 13 s each on 4 vCPUs (Intel Xeon).", "PBEsol+U search for the lowest filling of the orbitals (8 atoms, 12 k-points, spin-polarised, light settings): 37 s on 4 vCPUs (Intel Xeon).", "r²SCAN+rVV10 single point with independent-particle optics, 2 runs (8 atoms, 224 k-points, spin-polarised): 2.0 min (1 k-point for the optics, 25 empty bands) and 5.0 min (50 empty bands, k·p interpolation between the k-points) on 16 vCPUs (Intel Xeon).", "Together these used 4.8 vCPU-hours."]}}